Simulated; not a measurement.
{"series": "TiCpCl3* + AlCl3* → TiCpCl2* + AlCl4* (Cp is cyclopentadienyl, C5H5), on the clean faces of conductors", "what_changes": "the face", "about": "These values are gathered from the members' own records, and the series may have further members that aren't given here. A pair of members is compared in the methods that have both. The methods disagree on it if two put it in opposite orders, each by more than any stated margin, and it's otherwise too close to tell if one is within that margin. Signs are counted likewise. A percentage is null where the mean size is within the margin. Agreement between methods doesn't show that they're right.", "quantities": [{"quantity": "the reaction's energy, in eV", "methods_and_checks": ["Plane-wave PAW DFT. rev-vdW-DF2 made the structures and vibrations, from starts that learned potentials proposed, and r²SCAN+rVV10, optB88-vdW and RPBE are single points on those structures. optB88-vdW is close kin to rev-vdW-DF2, so their agreement shows little, and RPBE has no dispersion, so it binds large fragments too weakly. A star marks what is adsorbed. Each fragment is alone in its cell on a clean face, where a film that grows is crowded and rough. Energies are electronic, with no zero-point energy unless they say so. Against 9 binding energies of H, O and small molecules on Ru, Rh and Ir, derived from measurements, the mean absolute error was 0.33 eV (29% of the mean size) in rev-vdW-DF2, 0.49 (43%) in r²SCAN+rVV10, 0.33 (29%) in optB88-vdW and 0.29 (25%) in RPBE. In rev-vdW-DF2, all of them were too strong. RPBE's error is mostly that of NH₃ and two alkanes, which it binds too weakly or not at all. In rev-vdW-DF2, 7 differences between them of over 0.2 eV (0.61 on average) were 25% off, and 100% had the right sign. So rev-vdW-DF2 missed our pass mark (0.2 eV and 25%, with differences under 50% off and 85% right in sign). Trends between faces are barely tested. No measured case had a halogen, a precursor or a large ligand, or was on Mo or a compound. In all 26 whole reactions that were checked against tabulated enthalpies (of metal halides, carbonyls and RuO₄), all four methods put the way from the gaseous precursor to the film too far uphill, by a mean 1.6 to 1.9 eV a molecule (47% to 57% of the mean size). Their spread doesn't show this error, and how it's shared among the steps is unknown."], "members": [{"member": "Al₃Ti(110)", "note": "TiCpCl3* is taken as it lands from the gas, with no full bond from its Ti to the slab. A form with one may be much lower, and may be the one in which it lands on another face. TiCpCl3* has a moment in r²SCAN+rVV10 that differs from rev-vdW-DF2's by over 2 μB, so that energy may include the slab's own magnetism. TiCpCl2* has a moment in r²SCAN+rVV10 that differs from rev-vdW-DF2's by over 2 μB, so that energy may include the slab's own magnetism.", "rev-vdW-DF2": -0.55, "r²SCAN+rVV10": -0.51, "optB88-vdW": -0.41, "RPBE": 0.05}, {"member": "γ-TiAl(110)", "note": "TiCpCl3* is taken as it lands from the gas, with no full bond from its Ti to the slab. A form with one may be much lower, and may be the one in which it lands on another face. TiCpCl3* has a moment, but r²SCAN+rVV10 would make the whole slab a magnet. So that method ran without spin, and its energy includes rev-vdW-DF2's change with spin, of -0.10 eV. TiCpCl3* has a moment in RPBE that differs from rev-vdW-DF2's by over 2 μB, so that energy may include the slab's own magnetism. TiCpCl2* has a moment, but r²SCAN+rVV10 would make the whole slab a magnet. So that method ran without spin, and its energy includes rev-vdW-DF2's change with spin, of -0.02 eV. TiCpCl2* has a moment in RPBE that differs from rev-vdW-DF2's by over 2 μB, so that energy may include the slab's own magnetism.", "rev-vdW-DF2": -0.6, "r²SCAN+rVV10": -0.66, "optB88-vdW": -0.48, "RPBE": 0.0}], "agreement": {"margin": 0.05, "all methods but RPBE": {"on_each_member's_sign": {"agree": 2, "disagree": 0}, "on_each_pair's_order": {"agree": 0, "disagree": 0, "too_close_to_tell": 1}}, "all methods": {"on_each_member's_sign": {"agree": 0, "disagree": 0, "too_close_to_tell": 2}, "on_each_pair's_order": {"agree": 0, "disagree": 0, "too_close_to_tell": 1}}, "r²SCAN+rVV10 against rev-vdW-DF2": {"on_each_member's_sign": {"agree": 2, "disagree": 0}, "on_each_pair's_order": {"agree": 0, "disagree": 0, "too_close_to_tell": 1}, "mean_difference": -0.01, "mean_absolute_difference_as_percent_of_the_mean_size": 8.7, "mean_absolute_difference_in_changes_between_members_as_percent_of_their_mean_size": null}, "optB88-vdW against rev-vdW-DF2": {"on_each_member's_sign": {"agree": 2, "disagree": 0}, "on_each_pair's_order": {"agree": 0, "disagree": 0, "too_close_to_tell": 1}, "mean_difference": 0.13, "mean_absolute_difference_as_percent_of_the_mean_size": 22.6, "mean_absolute_difference_in_changes_between_members_as_percent_of_their_mean_size": null}, "RPBE against rev-vdW-DF2": {"on_each_member's_sign": {"agree": 0, "disagree": 0, "too_close_to_tell": 2}, "on_each_pair's_order": {"agree": 0, "disagree": 0, "too_close_to_tell": 1}, "mean_difference": 0.6, "mean_absolute_difference_as_percent_of_the_mean_size": 104.3, "mean_absolute_difference_in_changes_between_members_as_percent_of_their_mean_size": null}}}, {"quantity": "the barrier, as the rise from the reactants to the highest of them, the top and the products, in eV", "methods_and_checks": ["Plane-wave PAW DFT. rev-vdW-DF2 made the structures and vibrations, from starts that learned potentials proposed, and r²SCAN+rVV10, optB88-vdW and RPBE are single points on those structures. optB88-vdW is close kin to rev-vdW-DF2, so their agreement shows little, and RPBE has no dispersion, so it binds large fragments too weakly. A star marks what is adsorbed. Each fragment is alone in its cell on a clean face, where a film that grows is crowded and rough. Energies are electronic, with no zero-point energy unless they say so. Against 15 barriers of small molecules on Ru, Rh, Ir and NiAl, derived from measurements (three are those of functionals that match molecular beams, one of them RPBE), the mean absolute error was 0.41 eV (46% of the mean size) in rev-vdW-DF2, 0.50 (55%) in r²SCAN+rVV10, 0.35 (39%) in optB88-vdW and 0.16 (18%) in RPBE. On average rev-vdW-DF2 put the 7 from the gas 0.56 eV (77%) too low, the 5 splittings on the surface 0.29 eV (31%) too low and the 3 recombinations 0.28 eV (22%) too high. In rev-vdW-DF2, 29 differences between them of over 0.2 eV (0.87 on average) were 58% off, and 86% had the right sign. So rev-vdW-DF2 missed our pass mark (0.2 eV and 25%, with differences under 50% off and 85% right in sign). RPBE met it. Trends between faces are barely tested. No measured case had a halogen, a precursor or a large ligand, or was on Mo or a silicide. In all 26 whole reactions that were checked against tabulated enthalpies (of metal halides, carbonyls and RuO₄), all four methods put the way from the gaseous precursor to the film too far uphill, by a mean 1.6 to 1.9 eV a molecule (47% to 57% of the mean size). Their spread doesn't show this error, and how it's shared among the steps is unknown."], "members": [{"member": "Al₃Ti(110)", "note": "TiCpCl3* is taken as it lands from the gas, with no full bond from its Ti to the slab. A form with one may be much lower, and may be the one in which it lands on another face. TiCpCl3* has a moment in r²SCAN+rVV10 that differs from rev-vdW-DF2's by over 2 μB, so that energy may include the slab's own magnetism. TiCpCl2* has a moment in r²SCAN+rVV10 that differs from rev-vdW-DF2's by over 2 μB, so that energy may include the slab's own magnetism. The top has a moment in r²SCAN+rVV10 that differs from rev-vdW-DF2's by over 2 μB, so that energy may include the slab's own magnetism. ", "r²SCAN+rVV10": 0.64, "optB88-vdW": 0.53, "RPBE": 1.07}, {"member": "γ-TiAl(110)", "note": "Further bonds part past its top. TiCpCl3* is taken as it lands from the gas, with no full bond from its Ti to the slab. A form with one may be much lower, and may be the one in which it lands on another face. TiCpCl3* has a moment, but r²SCAN+rVV10 would make the whole slab a magnet. So that method ran without spin, and its energy includes rev-vdW-DF2's change with spin, of -0.10 eV. TiCpCl3* has a moment in RPBE that differs from rev-vdW-DF2's by over 2 μB, so that energy may include the slab's own magnetism. TiCpCl2* has a moment, but r²SCAN+rVV10 would make the whole slab a magnet. So that method ran without spin, and its energy includes rev-vdW-DF2's change with spin, of -0.02 eV. TiCpCl2* has a moment in RPBE that differs from rev-vdW-DF2's by over 2 μB, so that energy may include the slab's own magnetism. The top has a moment, but r²SCAN+rVV10 would make the whole slab a magnet. So that method ran without spin, and its energy includes rev-vdW-DF2's change with spin, of -0.00 eV. The top has a moment in RPBE that differs from rev-vdW-DF2's by over 2 μB, so that energy may include the slab's own magnetism.", "rev-vdW-DF2": 0.18, "optB88-vdW": 0.27, "RPBE": 0.96}]}]}